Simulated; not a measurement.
{"formula": "Pd7InSn2", "space_group": "I4/mmm", "property": "Bader charges", "method": {"name": "r²SCAN, with Bader's analysis of the density", "program": "our DFT code", "known_error": "In our tests on over 100 crystals, our DFT code's and VASP's mean charges of an element differed by 0.01 e in the median, and by about 0.3 e at most, in perchlorates, where our DFT code's match a calculation with all the electrons."}, "notes": ["Sites are numbered by element in the order of the structure's list, and are given only where an element's atoms differ by 0.05 e or more.", "A Bader charge is not an oxidation state: in a salt it's usually smaller, and in an alloy it also counts how the atoms share the space.", "Our own script averages the atoms' charges, and gives any maximum of the density on a bond between two like atoms of a non-metal or metalloid to those atoms.", "Electrons between the atoms, as in an electride, count as an atom's unless the density has a maximum there.", "The values leave out spin–orbit coupling."], "values": {"mean_charges_e": {"Pd": -0.34, "In": 0.83, "Sn": 0.78}, "charges_of_unlike_sites_e": {"Pd1": -0.29, "Pd2": -0.38, "Pd3": -0.34}, "mean_basin_volumes_Å3": {"Pd": 18.5, "In": 14.8, "Sn": 17.2}}, "structure": {"cell": {"a": 4.076, "c": 21.517}, "sites": [["Pd", "2a", 0, 0, 0], ["Pd", "4d", 0, 0.5, 0.25], ["Pd", "8g", 0, 0.5, 0.0904], ["In", "2b", 0, 0, 0.5], ["Sn", "4e", 0, 0, 0.1696]], "relaxed_in": "r²SCAN", "starting_structure": "a calculated one from the Alexandria database"}, "ground_state": {"method": "r²SCAN", "program": "our DFT code", "energy_above_hull_meV_per_atom": 72, "magnetic_order": "none"}, "run_times": {"this_property": ["Our DFT code, r²SCAN single point with Bader charges (10 atoms, 576 k-points): 41 s on 4 vCPUs (Intel Xeon)."]}}